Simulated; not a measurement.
{"formula": "PbZnCl4", "space_group": "I4_1/amd", "property": "Bader charges", "method": {"name": "r²SCAN+rVV10, with Bader's analysis of the density", "program": "our DFT code", "known_error": "In our tests on over 100 crystals, our DFT code's and VASP's mean charges of an element differed by 0.01 e in the median, and by about 0.3 e at most, in perchlorates, where our DFT code's match a calculation with all the electrons."}, "notes": ["A Bader charge is not an oxidation state: in a salt it's usually smaller, and in an alloy it also counts how the atoms share the space.", "Our own script averages the atoms' charges, and gives any maximum of the density on a bond between two like atoms of a non-metal or metalloid to those atoms.", "The values leave out spin–orbit coupling.", "The remaining notes are on the crystal's structure and ground state.", "Without spin–orbit coupling, the gap in r²SCAN+rVV10 of a halide of Tl or Pb is typically about 10% too narrow.", "With spin–orbit coupling a gap in r²SCAN+rVV10 is usually too narrow, so it needn't be nearer the real one than the gap without."], "structure": {"origin_choice": 2, "cell": {"a": 9.17, "c": 8.068}, "sites": [["Pb", "4a", 0, 0.75, 0.125], ["Zn", "4b", 0, 0.25, 0.375], ["Cl", "16h", 0, 0.0644, 0.1917]], "relaxed_in": "r²SCAN+rVV10", "starting_structure": "a calculated one from the Alexandria database"}, "values": {"mean_charges_e": {"Pb": 1.4, "Zn": 1.19, "Cl": -0.65}, "mean_basin_volumes_Å3": {"Pb": 22.7, "Zn": 12.7, "Cl": 32.8}}, "ground_state": {"method": "r²SCAN+rVV10", "program": "our DFT code", "energy_above_hull_meV_per_atom": 41, "magnetic_order": "none"}, "run_times": {"this_property": ["Our DFT code, r²SCAN+rVV10 single point with Bader charges (12 atoms, 5×5×5 k-mesh): 37 s on 4 vCPUs (Intel Xeon)."]}}